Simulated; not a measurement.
{"step": "CH3C(CH)CH* → CH2C(CH)CH* + H*", "face": "hexagonal MoSi₂(10-11)", "about": "Part of a network of reactions for the thermal atomic layer deposition of MoSi2 on itself. The slab was cut from the crystal at rev-vdW-DF2's lattice (a = 4.612, c = 6.600 Å), and is 6.8 Å thick, with its lowest 45% of atoms held and Si outermost. In rev-vdW-DF2 it had the lowest surface energy, by only 0.7%, of 24 endings of 6 low-index faces that aren't polar, each in its smallest cell, at chemical potentials midway between those of the film's equilibria with its two neighbouring solids. In rev-vdW-DF2's tests of this slab with Cl, CO and an adatom, a finer k-mesh than the energies' moved an energy of adsorption by up to 0.02 eV (1.5%), a wider cell (where the site was the same) by 0.02 eV (1.3%), and more held layers by 0.03 eV (2.0%), where the percentages are of those energies' mean size. The solid MoSi2 of a cycle's reactions is the usual form, against which this one's static energy is +0.028 eV an atom in rev-vdW-DF2. The film is taken to be this form of the crystal, though it may grow in another, or be amorphous.", "method": "Plane-wave PAW DFT in our DFT code. rev-vdW-DF2 made the structures and vibrations, from starts that learned potentials proposed, and r²SCAN+rVV10, optB88-vdW and RPBE are single points on those structures. optB88-vdW is close kin to rev-vdW-DF2, so their agreement shows little, and RPBE has no dispersion, so it binds large fragments too weakly. A star marks what is adsorbed. Each fragment is alone in its cell on a clean face, where a film that grows is crowded and rough. Energies are electronic, with no zero-point energy unless they say so. The slab is Mo18Si42, with its lowest 27 atoms held, in a cell of 1.07 nm² by 22.5 Å, with a dipole correction. Its k-mesh is 2×2 shifted for structures and 3×3 for energies, which are extrapolated from a Gaussian smearing of 0.2 eV. Each energy had a search for lower electronic states. rev-vdW-DF2's also tested for a magnet, and the other methods have spin only where it found one. Wavenumbers are with the slab held still, so by the reduced mass the stretch of a bond to one of its atoms is too low, by up to about half where that atom is much the lighter. Reactants and products are each at their lowest found, and apart, from runs that aren't among those timed here. Atoms count as bonded within 1.22 times the sum of their covalent radii plus 0.1 Å, and hollows of different stacking aren't told apart.", "search": "The learned potential PET-MAD began 18 scans and 40 guesses with the bonds half made, and refined the lowest, which it also tried at 24 other places. Another learned potential climbed from 32 copies of the lowest tops. DFT tried 1 of the lowest paths, and a lower one may exist. Moves between sites and conformers are taken to be faster than the step. One calculator jumped between all these structures, which is the likely cause of any warning on its trajectory's energy.", "known_errors": ["Against 15 barriers of small molecules on Ru, Rh, Ir and NiAl, derived from measurements (three are those of functionals that match molecular beams, one of them RPBE), the mean absolute error was 0.41 eV (46% of the mean size) in rev-vdW-DF2, 0.50 (55%) in r²SCAN+rVV10, 0.35 (39%) in optB88-vdW and 0.16 (18%) in RPBE. On average rev-vdW-DF2 put the 7 from the gas 0.56 eV (77%) too low, the 5 splittings on the surface 0.29 eV (31%) too low and the 3 recombinations 0.28 eV (22%) too high. In rev-vdW-DF2, 29 differences between them of over 0.2 eV (0.87 on average) were 58% off, and 86% had the right sign. So rev-vdW-DF2 missed our pass mark (0.2 eV and 25%, with differences under 50% off and 85% right in sign). RPBE met it. Trends between faces are barely tested. No measured case had a halogen, a precursor or a large ligand, or was on Mo or a silicide.", "A random 162 steps were searched again on PET-MAD alone, about three times as hard and from another seed. In rev-vdW-DF2 its top was over 0.1 eV lower (about 14% of a typical barrier) in 24, and that much higher in 11. Only 10 of the lower ones were converged saddles that lead to the products, and those were at most 0.5 eV lower.", "As a test of the program alone, VASP made r²SCAN+rVV10 single points on the same structures for 1099 steps of smaller fragments without spin. Its barriers differed from our DFT code's by a mean 0.004 eV (0.6% of their mean size), and by at most 0.03."], "outcome": "The top is a saddle that was converged on DFT's forces, with a negative curvature along its mode. DFT relaxations from its two sides gave the structures before and after it. Those could stop at 0.05 eV/Å, so either may be a shelf and no true minimum.", "top_above_the_reactants_eV": {"rev-vdW-DF2": 1.06, "r²SCAN+rVV10": 1.17, "optB88-vdW": 1.07, "RPBE": 1.13, "range": "0.11 eV, 10% of their mean size (0.11 eV without RPBE)"}, "reaction_energy_eV": {"rev-vdW-DF2": 0.22, "r²SCAN+rVV10": 0.19, "optB88-vdW": 0.27, "RPBE": 0.41, "range": "0.22 eV, 81% of their mean size (0.08 eV without RPBE)", "signs": "agree"}, "rates": {"about": "By transition-state theory, at kT/h over the highest in free energy of the top and the two sides, with no tunnelling, diffusion or count of equivalent paths. Where two fragments meet, a constant is per site, and is to be multiplied by both coverages. The adsorbate's atoms vibrate harmonically on a rigid slab, with imaginary modes and those under 50 cm⁻¹ raised to that, which understates the entropy of what is loosely bound.", "°C": [200, 300, 400], "forward": {"rev-vdW-DF2_zero_point_change_to_the_top_eV": -0.16, "rev-vdW-DF2_prefactor_over_the_top_at_300_°C_per_s": "2.4e+12", "log10_rate_constant_per_s": {"rev-vdW-DF2": [2.7, 4.4, 5.7], "r²SCAN+rVV10": [1.6, 3.5, 4.9], "optB88-vdW": [2.7, 4.4, 5.6], "RPBE": [2.0, 3.8, 5.1], "range": [1.1, 0.9, 0.8], "range_without_RPBE": [1.1, 0.9, 0.8]}}, "backward": {"rev-vdW-DF2_zero_point_change_to_the_top_eV": -0.04, "rev-vdW-DF2_prefactor_over_the_top_at_300_°C_per_s": "1.6e+13", "log10_rate_constant_per_s": {"rev-vdW-DF2": [4.6, 6.1, 7.2], "r²SCAN+rVV10": [3.1, 4.9, 6.2], "optB88-vdW": [5.0, 6.5, 7.6], "RPBE": [5.8, 7.2, 8.1], "range": [2.7, 2.3, 1.9], "range_without_RPBE": [1.9, 1.6, 1.4]}}}, "in_rev-vdW-DF2": {"apart": {"CH3C(CH)CH*": "C to 1 Mo and 1 Si (×2)", "CH2C(CH)CH*": "C to 1 Mo and 1 Si (×2); C to 1 Si", "H*": "H to 1 Mo and 1 Si"}, "along_the_path": {"before": {"eV_against_the_top_on_the_structures_mesh": -1.06, "parting_C6–H9_Å": 1.1, "bonded": "C to 1 Mo and 1 Si (×2)"}, "top": {"eV_against_the_top_on_the_structures_mesh": 0.0, "parting_C6–H9_Å": 1.82, "bonded": "C to 1 Mo and 1 Si (×2); H to 1 Si"}, "after": {"eV_against_the_top_on_the_structures_mesh": -0.13, "parting_C6–H9_Å": 2.83, "bonded": "C to 1 Mo and 1 Si (×2); H to 1 Si"}}, "at_the_top": {"bonds_to_the_slab_Å": {"C1–Si(s)": [1.88], "C1–Mo(s)": [2.34], "C4–Si(s)": [1.85], "C4–Mo(s)": [2.47], "H9–Si(s)": [1.59]}, "own_bonds_Å": {"C1–H2": 1.1, "C1–C3": 1.45, "C3–C4": 1.46, "C4–H5": 1.09, "C3–C6": 1.39, "C6–H7": 1.09, "C6–H8": 1.09}, "bader_charge_e": -2.2, "bader_charges_e": {"C1": -0.93, "H2": 0.03, "C3": 0.03, "C4": -0.92, "H5": 0.02, "C6": -0.07, "H7": 0.04, "H8": 0.03, "H9": -0.42}, "work_function_eV": {"clean": 5.07, "with_it": 4.78}, "d_band_centre_of_the_bonded_atoms_when_clean_eV": -0.19, "largest_move_of_a_slab_atom_Å": 0.37, "wavenumbers_cm-1": "599i 206 235 306 314 362 396 581 619 636 669 787 822 844 867 935 985 1159 1177 1300 1333 1429 1540 3011 3030 3038 3131", "structure_Å": "C1 0.00 0.00 0.81; H2 -0.12 0.84 1.50; C3 0.96 -0.98 1.28; C4 1.17 -2.26 0.62; H5 1.82 -2.92 1.19; C6 1.88 -0.59 2.26; H7 1.71 0.33 2.83; H8 2.62 -1.29 2.65; H9 3.06 0.23 1.14; Mo(s) 0.71 0.94 -1.22; Si(s) -1.63 -0.54 0.05; Mo(s) 2.19 -1.93 -1.61; Si(s) -0.05 -3.15 -0.46; Si(s) 3.15 0.30 -0.45"}}, "run_times": ["a search for a fragment's poses with the learned potential PET-MAD (69 atoms): 583 s on 16 vCPUs (Intel Xeon).", "a search for a step's saddles with the learned potential PET-MAD (69 atoms): 963 s on 16 vCPUs (AMD EPYC).", "rev-vdW-DF2 search for a saddle and its ends in our DFT code, with the learned potential PET-MAD choosing the steps (69 atoms): 284 s on 16 vCPUs (Intel Xeon).", "rev-vdW-DF2 relaxation of a slab in our DFT code (60 atoms): 35 s on 16 vCPUs (Intel Xeon).", "rev-vdW-DF2 single point on a slab in our DFT code, with a search for lower electronic states, 3 runs (60 to 69 atoms): 17 to 202 s each on 16 vCPUs (AMD EPYC).", "r²SCAN+rVV10 single point on a slab in our DFT code, with a search for lower electronic states, 2 runs (60 to 69 atoms): 61 to 72 s each on 16 vCPUs (AMD EPYC).", "optB88-vdW single point on a slab in our DFT code, with a search for lower electronic states, 2 runs (60 to 69 atoms): 94 to 101 s each on 16 vCPUs (Intel Xeon).", "RPBE single point on a slab in our DFT code, with a search for lower electronic states, 2 runs (60 to 69 atoms): 34 to 71 s each on 16 vCPUs (Intel Xeon).", "searches for saddles and their ends with a learned potential, and not DFT (69 atoms): 16 s on one shared H100.", "rev-vdW-DF2 force constants of an adsorbate by finite differences in our DFT code, 2 runs (69 atoms): 639 to 1,343 s each on 16 vCPUs (AMD EPYC, Intel Xeon)."]}